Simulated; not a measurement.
{"series": "Exchange of acac in M(acac)(chd) with H2, in the gas", "what_changes": "the central atom, M", "about": "These values are gathered from the members' own records, and the series may have further members that aren't given here. A pair of members is compared in the methods that have both. The methods disagree on it if two put it in opposite orders, each by more than any stated margin, and it's otherwise too close to tell if one is within that margin. Signs are counted likewise. A percentage is null where the mean size is within the margin. Agreement between methods doesn't show that they're right.", "quantities": [{"quantity": "the reaction's enthalpy at 298 K, in kJ/mol", "methods_and_checks": ["Single points, in Gaussian bases, on PBE0-D3(BJ) structures, with shared vibrational and spin–orbit terms. CCSD(T) is in a triple-zeta basis, with MP2's correction to quadruple zeta. A member may never have been made. The check that follows covers only the members that are marked as within it. On 30 measured exchange enthalpies (nearly all the mean, per ligand, of replacing all of a centre's halides, methyls or hydrides with HF or water), ωB97M-V is off by a mean of 5 kJ/mol (11%), and passes the marks that were set beforehand."], "members": [{"member": "Rh(acac)(chd)", "ωB97M-V": 167.7, "PBE0-D3(BJ)": 162.7, "r²SCAN-D4": 182.1, "ωB97M(2)": 190.7, "CCSD(T)": 184.7}, {"member": "Ir(acac)(chd)", "ωB97M-V": 158.2, "PBE0-D3(BJ)": 148.1, "r²SCAN-D4": 161.3, "ωB97M(2)": 173.2, "CCSD(T)": 163.1}], "agreement": {"margin": 4.0, "all methods": {"on_each_member's_sign": {"agree": 2, "disagree": 0}, "on_each_pair's_order": {"agree": 1, "disagree": 0}}, "PBE0-D3(BJ) against ωB97M-V": {"on_each_member's_sign": {"agree": 2, "disagree": 0}, "on_each_pair's_order": {"agree": 1, "disagree": 0}, "mean_difference": -7.55, "mean_absolute_difference_as_percent_of_the_mean_size": 4.6, "mean_absolute_difference_in_changes_between_members_as_percent_of_their_mean_size": 53.7}, "r²SCAN-D4 against ωB97M-V": {"on_each_member's_sign": {"agree": 2, "disagree": 0}, "on_each_pair's_order": {"agree": 1, "disagree": 0}, "mean_difference": 8.75, "mean_absolute_difference_as_percent_of_the_mean_size": 5.4, "mean_absolute_difference_in_changes_between_members_as_percent_of_their_mean_size": 118.9}, "ωB97M(2) against ωB97M-V": {"on_each_member's_sign": {"agree": 2, "disagree": 0}, "on_each_pair's_order": {"agree": 1, "disagree": 0}, "mean_difference": 19.0, "mean_absolute_difference_as_percent_of_the_mean_size": 11.7, "mean_absolute_difference_in_changes_between_members_as_percent_of_their_mean_size": 84.2}, "CCSD(T) against ωB97M-V": {"on_each_member's_sign": {"agree": 2, "disagree": 0}, "on_each_pair's_order": {"agree": 1, "disagree": 0}, "mean_difference": 11.0, "mean_absolute_difference_as_percent_of_the_mean_size": 6.7, "mean_absolute_difference_in_changes_between_members_as_percent_of_their_mean_size": 127.4}}}, {"quantity": "the saddle point's enthalpy over the separate reactants at 298 K, in kJ/mol", "methods_and_checks": ["Single points, in Gaussian bases, on PBE0-D3(BJ) structures, with shared vibrational and spin–orbit terms. CCSD(T) is in a triple-zeta basis, with MP2's correction to quadruple zeta. A member may never have been made. The check that follows covers only the members that are marked as within it. A check on 9 measured activation energies (of β-hydride elimination from alkyls of B, Al and Ga, and of the decay of SiH4, Si2H6 and GeH4) missed its marks, as only 5 gave a saddle in PBE0. With ωB97M-V added for such saddles, 9 of the same cases give one, and ωB97M-V is off by a mean of 10 kJ/mol (6.3%), and most on Si2H6, whose saddle lies under its products. Its changes between like molecules are 83% off, and too few are clear for a verdict. Any complex of the two reactants isn't calculated here. Where a Lewis acid meets a base such as NH3 or H2O, the barrier from their complex can be higher by 100 kJ/mol or more."], "members": [{"member": "Rh(acac)(chd)", "note": "In enthalpy the saddle lies below the separate products, so parting those takes more than this barrier. Oxidative addition followed by reductive elimination, a common path on a centre with d electrons to spare, wasn't searched.", "ωB97M-V": 107.2, "PBE0-D3(BJ)": 91.9, "r²SCAN-D4": 96.9, "ωB97M(2)": 112.9, "CCSD(T)": 112.5}, {"member": "Ir(acac)(chd)", "note": "PBE0-D3(BJ) gave no saddle here that could be followed down to both sides, so for this barrier the structures and vibrations of the saddle and the reactants are ωB97M-V's. In enthalpy the saddle lies below the separate products, so parting those takes more than this barrier. Oxidative addition followed by reductive elimination, a common path on a centre with d electrons to spare, wasn't searched.", "ωB97M-V": 110.6, "PBE0-D3(BJ)": 99.2, "r²SCAN-D4": 102.8, "ωB97M(2)": 115.0, "CCSD(T)": 118.6}], "agreement": {"margin": 4.0, "all methods": {"on_each_member's_sign": {"agree": 2, "disagree": 0}, "on_each_pair's_order": {"agree": 0, "disagree": 0, "too_close_to_tell": 1}}, "PBE0-D3(BJ) against ωB97M-V": {"on_each_member's_sign": {"agree": 2, "disagree": 0}, "on_each_pair's_order": {"agree": 0, "disagree": 0, "too_close_to_tell": 1}, "mean_difference": -13.3, "mean_absolute_difference_as_percent_of_the_mean_size": 12.3, "mean_absolute_difference_in_changes_between_members_as_percent_of_their_mean_size": null}, "r²SCAN-D4 against ωB97M-V": {"on_each_member's_sign": {"agree": 2, "disagree": 0}, "on_each_pair's_order": {"agree": 0, "disagree": 0, "too_close_to_tell": 1}, "mean_difference": -9.05, "mean_absolute_difference_as_percent_of_the_mean_size": 8.3, "mean_absolute_difference_in_changes_between_members_as_percent_of_their_mean_size": null}, "ωB97M(2) against ωB97M-V": {"on_each_member's_sign": {"agree": 2, "disagree": 0}, "on_each_pair's_order": {"agree": 0, "disagree": 0, "too_close_to_tell": 1}, "mean_difference": 5.05, "mean_absolute_difference_as_percent_of_the_mean_size": 4.6, "mean_absolute_difference_in_changes_between_members_as_percent_of_their_mean_size": null}, "CCSD(T) against ωB97M-V": {"on_each_member's_sign": {"agree": 2, "disagree": 0}, "on_each_pair's_order": {"agree": 0, "disagree": 0, "too_close_to_tell": 1}, "mean_difference": 6.65, "mean_absolute_difference_as_percent_of_the_mean_size": 6.1, "mean_absolute_difference_in_changes_between_members_as_percent_of_their_mean_size": null}}}]}